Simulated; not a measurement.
{"formula": "Ba2CuO2Cl", "space_group": "R-3m", "property": "Seebeck coefficient against doping and temperature", "of": {"carriers": "electrons"}, "method": {"name": "Boltzmann equation at a constant relaxation time, on r²SCAN's bands with spin–orbit coupling", "program": "The DFT code and BoltzTraP2 26.3.1", "known_error": "In our only tests with gaps over 1 eV in r²SCAN, on three oxides and TiCoSb, whose gaps reach 2.2 eV, it fell short of all 14 measured coefficients, typically by a third. Our checks add no k-points between the lines that a note describes, so a value can occasionally be off by several times what they show, above all where many bands cross near an edge, as in a supercell."}, "notes": ["Each mass is that of one parabolic band with as many electrons and the same conductivity or Seebeck coefficient.", "While one sign of carrier conducts, the coefficient depends on how the relaxation time changes with energy, and not on its length. The second set of values has scattering in proportion to the density of states, which in doped crystals missed measurements by more, nearly always falling short, and sometimes had the wrong sign.", "The highest power factor is sought among the dopings of 10¹⁷ to 10²¹ per cm³ that give the coefficient the carriers' own sign, and leave the Fermi level within 0.5 eV of the gap.", "Doping only moves the Fermi level in the static crystal's bands, which is crude at 10²¹ per cm³. Phonon drag and polarons are left out, and whether the crystal can be so doped or so heated isn't calculated.", "The remaining notes are on the crystal's structure and ground state.", "r²SCAN puts Cu's and Ag's filled d levels too high, so such a compound's gap is typically 0.8 to 1.5 eV too narrow, and can close."], "caution": "Some of these results are doubtful; see the notes after them.", "structure": {"cell": {"a": 4.282, "c": 28.382}, "sites": [["Ba", "6c", 0, 0, 0.2456], ["Cu", "3a", 0, 0, 0], ["O", "6c", 0, 0, 0.063], ["Cl", "3b", 0, 0, 0.5]], "relaxed_in": "r²SCAN", "starting_structure": "a measured one from the Crystallography Open Database"}, "values": {"net_doping_per_cm3": [1e+18, 1e+19, 1e+20, 1e+21], "seebeck_coefficient_microvolt_per_K": {"300 K": [-639, -441, -248, -82], "600 K": [-718, -520, -323, -134], "900 K": [-755, -557, -359, -163]}, "seebeck_coefficient_with_scattering_by_density_of_states_microvolt_per_K": {"300 K": [-587, -389, -202, -69], "600 K": [-683, -485, -290, -112], "900 K": [-726, -528, -331, -139]}, "seebeck_coefficient_by_axis_microvolt_per_K": {"a": {"300 K": [-644, -446, -253, -84], "600 K": [-720, -522, -325, -134], "900 K": [-755, -556, -358, -161]}, "c": {"300 K": [-569, -371, -172, 15], "600 K": [-650, -452, -256, -125], "900 K": [-765, -568, -375, -241]}}, "conductivity_over_relaxation_time_1e18_per_ohm_m_s": {"300 K": [0.022, 0.22, 2.1, 19], "600 K": [0.019, 0.19, 1.9, 17], "900 K": [0.017, 0.17, 1.7, 16]}, "conductivity_over_relaxation_time_by_axis_1e18_per_ohm_m_s": {"a": {"300 K": [0.03, 0.3, 3.0, 27], "600 K": [0.028, 0.28, 2.7, 25], "900 K": [0.025, 0.25, 2.5, 23]}, "c": {"300 K": [0.0039, 0.039, 0.34, 0.89], "600 K": [0.0019, 0.018, 0.17, 0.91], "900 K": [0.0014, 0.014, 0.14, 1.1]}}, "fermi_level_above_the_conduction_band_bottom_eV": {"300 K": [-0.13, -0.07, 0.0, 0.1], "600 K": [-0.31, -0.19, -0.07, 0.09], "900 K": [-0.52, -0.34, -0.15, 0.06]}, "conductivity_mass_in_electron_masses": {"300 K": [1.3, 1.3, 1.3, 1.5], "600 K": [1.5, 1.5, 1.5, 1.6], "900 K": [1.7, 1.7, 1.7, 1.8]}, "seebeck_mass_in_electron_masses": {"300 K": [3.1, 3.1, 3.1, 2.9], "600 K": [2.9, 2.9, 2.8, 2.6], "900 K": [2.5, 2.5, 2.5, 2.3]}, "highest_power_factor_over_relaxation_time_1e10_W_per_m_K2_s": {"300 K": 16, "600 K": 33, "900 K": 42}, "doping_at_that_power_factor_per_cm3": {"300 K": 3e+20, "600 K": 6e+20, "900 K": 8e+20}, "seebeck_coefficient_at_that_power_factor_microvolt_per_K": {"300 K": -154, "600 K": -170, "900 K": -179}, "gap_of_these_bands_eV": 2.58}, "ground_state": {"method": "r²SCAN", "program": "dft", "energy_above_hull_meV_per_atom": 0, "magnetic_order": "none"}, "notes_on_the_results": {"notes": ["The bands have a gap of 2.58 eV, against a gap of 2.59 eV without spin–orbit coupling.", "Within 0.3 eV of their bottom, the conduction bands have minima at the zone-boundary point k = (0.5, 0, 0.5) (3 valleys) and at Γ (one valley, 0.21 eV higher). Here k is in the reciprocal axes of the conventional cell. Valleys with a barrier of under 15 meV between them count as one. Where two bands cross, the interpolation can make the crossing look like a valley.", "The sums count the calculated bands' states within 1.2 eV of the band edges, with BoltzTraP2's limit on the Fermi function's argument (fd._FD_XMAX) set to 60. For the second set, our script finds the mean squared velocity at each energy in bins of 0.005 meV, on up to eight randomly shifted k-meshes.", "BoltzTraP2 interpolated the bands from 586 k-points that symmetry leaves distinct, and misses further points near the edges by about 1 meV. The crystal's lattice planes lie up to 9.5 Å apart, so each k-point near a band edge was put on a line of 16 across the zone, at right angles to those planes. As a check, the sums were repeated with lines of half as many, and with a Fourier series that is smoother from one line to the next, each time with other random shifts. That changes the given tables of Seebeck coefficients and conductivities by 1% or less, with a coefficient's size taken as at least 86 μV/K and at most 500.", "The values without an axis are for grains of all orientations side by side. It can conduct under 5% as well along c as it does at best, so the coefficient there is of little use."]}, "run_times": {"this_property": ["r²SCAN+SOC single point with band energies, 2 runs (6 atoms, 81 k-points): 5 s (bands at 42 k-points) and 13 s (bands at 97 k-points) on 16 vCPUs (AMD EPYC).", "r²SCAN+SOC single point with band energies, 2 runs (6 atoms, 81 k-points): 81 s (bands at 240 k-points) and 2.3 min (bands at 241 k-points) on 4 vCPUs (Intel Xeon).", "BoltzTraP2, band interpolation and Boltzmann transport, 3 runs (6 atoms, 6 bands): from 15 s (298 irreducible k-points) to 19 s (586 irreducible k-points) on 4 vCPUs (AMD EPYC), summing to 50 s.", "BoltzTraP2, band interpolation and search for valleys (6 atoms, 6 bands, 111 irreducible k-points): 3 s on 4 vCPUs (AMD EPYC).", "Together these used 23 vCPU-minutes."]}}